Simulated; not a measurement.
{"formula": "Al2Cr4Se9", "space_group": "P-3c1", "property": "relaxed structure and formation energy", "method": {"name": "r²SCAN", "program": "dft", "known_error": "On compounds other than oxides and halides in our tests, it missed measured formation enthalpies by 0.06 eV per atom and volumes by 1.6% on average. Its competing phases and elements may have used any of our builds. Put on one zero, their energies agreed within 0.13 meV per atom in nine of ten, but about one magnetic run in fifty ended in another state."}, "notes": ["A learned potential took the relaxation's first steps, and DFT finished it. No distortion of lower symmetry was looked for, except any that an order of spins or orbitals brings, so the crystal may be unstable against one.", "The hull is built from a list of measured and predicted phases of these elements, in the same method. Most of those were relaxed by a learned potential and then loosely by DFT, which in a few left the potential's cell as it was.", "In our tests the cohesive energies of 22 transition metals missed by 0.4 eV per atom on average, and a compound carries its elements' errors in proportion.", "A label such as Cr1 counts that element's sites, in the structure's order.", "The formation energy is relative to fcc Al, antiferromagnetic bcc Cr and trigonal Se.", "Our list of phases has no other structure of this formula, so none was compared.", "r²SCAN can choose the wrong magnetic order, or give one to a crystal that really has none."], "caution": "Some of these results are doubtful; see the notes after them.", "values": {"formation_energy_eV_per_atom": -0.847, "energy_above_hull_meV_per_atom": 66, "cohesive_energy_eV_per_atom": 3.77, "band_gap_eV": 0.45, "gap_is_direct": false, "least_direct_gap_eV": 0.85, "density_g_per_cm3": 5.33, "volume_Å3_per_atom": 20.21, "magnetic_order": "ferromagnetic", "kind_of_order_is_decided_in_this_method": true, "net_moment_μB_per_formula_unit": 12.0, "dimensions_of_bonding": 3, "is_polar": false, "nearest_neighbours_Å": {"Al–Se": 2.52, "Cr–Se": 2.53}, "neighbours": {"Al": "6 Se (3 at 2.52 and 3 at 2.58 Å) [AlSe₆ octahedron, angles 83 to 99°]", "Cr1": "6 Se (3 at 2.53 and 3 at 2.55 Å) [CrSe₆ octahedron, angles 83 to 99°]", "Cr2": "6 Se (3 at 2.53 and 3 at 2.56 Å) [CrSe₆ octahedron, angles 83 to 99°]", "Se1": "2 Cr at 2.53 Å and 2 Al at 2.58 Å", "Se2": "1 Al at 2.52 Å and 3 Cr (1 at 2.53, 1 at 2.55 and 1 at 2.56 Å)"}, "shortest_distances_of_other_pairs_Å": {"Cr–Cr": 3.28, "Al–Al": 3.33, "Al–Cr": 3.71}, "lowest_mixture_of_other_formulas": [{"formula": "AlCrSe3", "space_group": "Pnma", "share_of_atoms": 0.667, "formation_energy_eV_per_atom": -0.952, "structure_is_by_analogy": true}, {"formula": "Cr2Se3", "space_group": "R-3", "share_of_atoms": 0.333, "formation_energy_eV_per_atom": -0.834, "structure_is_from": "the Materials Project"}], "energy_above_that_mixture_meV_per_atom": 66}, "structure": {"cell": {"a": 6.386, "c": 17.167}, "sites": [["Al", "4c", 0, 0, 0.1531], ["Cr", "4d", "1/3", "2/3", 0.012], ["Cr", "4d", "1/3", "2/3", 0.321], ["Se", "6f", 0.3083, 0, 0.25], ["Se", "12g", 0.0257, 0.3593, 0.9168]], "relaxed_in": "r²SCAN", "before_relaxation": {"source": "a calculated one from the Alexandria database", "space_group": "P-3c1", "cell": {"a": 6.418, "c": 17.169}, "sites": [["Al", "4c", 0, 0, 0.153], ["Cr", "4d", "1/3", "2/3", 0.0128], ["Cr", "4d", "1/3", "2/3", 0.321], ["Se", "6f", 0.3099, 0, 0.25], ["Se", "12g", 0.0263, 0.3608, 0.9171]]}}, "notes_on_the_results": {"notes": ["Through its 6 Se, Al shares a face with 1 Al, edges with 3 Cr, and corners with 9 Cr. Through its 6 Se, Cr1 shares a face with 1 Cr, edges with 3 Cr, and corners with 6 Al and 3 Cr (Cr–Se–Cr 133°). Through its 6 Se, Cr2 shares a face with 1 Cr, edges with 3 Al, and corners with 3 Al and 6 Cr (Cr–Se–Cr 122 to 133°).", "The gap depends on the magnetic order: on the k-points of the final runs in r²SCAN, an order with opposed spins at +15.2 meV per Cr has a gap about 0.5 eV wider than the given order's.", "The band gap is indirect, from Γ to K. Both edges of the gap belong to the majority spin. The least direct gap within one spin lies at a point near k = (0.32, 0.3, 0). Here k is in the reciprocal axes of the conventional cell.", "Without a U, the gap in r²SCAN of a compound with moments on an open d shell can be several times too narrow."]}, "run_times": {"relaxation_and_ground_state": ["The learned potential PET-OMat, first guess at the structure, which DFT may not use (30 atoms): 11 s on 4 vCPUs (AMD EPYC).", "r²SCAN single point, 23 runs (spin-polarised): from 8 s (30 atoms, 36 k-points, light settings) to 79 s (120 atoms, 8 k-points, light settings) on 16 vCPUs, summing to 8.4 min.", "r²SCAN single point (30 atoms, 36 k-points, light settings): 15 s on 4 vCPUs (Intel Xeon).", "r²SCAN relaxation, 2 runs (30 atoms, spin-polarised): 24 s (72 k-points, 5 steps) and 46 s (50 k-points, 6 steps) on 16 vCPUs.", "r²SCAN single point with band energies, 3 runs (30 atoms, 72 k-points, spin-polarised): from 20 s (bands at 15 k-points) to 64 s (bands at 52 k-points) on 16 vCPUs, summing to 1.8 min.", "Together these used 3.1 vCPU-hours."]}}